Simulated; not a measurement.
{"formula": "La2WN3", "space_group": "Immm", "property": "orbital make-up of the electronic states", "method": {"name": "r²SCAN, with Löwdin's projections of the states", "program": "our DFT code", "known_error": "In our tests on 61 crystals, our DFT code and VASP agreed within 0.05 eV on a centre and 1 point on a share nine times in ten, but another choice of orbitals often changes a share by 10 to 60% of itself, and typically moves a centre by 0.1 eV, or by 0.3 for an early metal's d and 0.7 for a metal's p."}, "notes": ["Our DFT code projects the states on free atoms' orbitals, made orthogonal by Löwdin's method, and our own script averages over energy, so counts and shares are approximate.", "A shell's centre is the mean energy of the middle 80% of its filled states, over all its element's atoms, and its marks are the means around their 10% and 90% points. Its count includes its share of the bonds, so a formally empty shell has one too.", "What a shell has below the lowest energy that is counted, as in the 2s bands of N, O and F, is left out, so its count can be short.", "Energies are from the Fermi level, and states are counted down to −12 eV. A shell may have gaps between its marks, so its centre is a mean and needn't be a level. Weight in a distant band can pull a mark far out, and the centre too.", "Densities of states are of both spins, and are converged to about 5%, except beside narrow peaks and in dips. Those at the Fermi level are averaged over about 0.1 eV, so beside a steep edge they take in its tail.", "The rest of the states lies in shells that aren't named, such as most elements' outer s, or in no orbital, as between the atoms. Most metals' empty p shells aren't projected on, so their neighbours' counts and shares take in part of that weight.", "The d shell of La is wide enough to take in part of the neighbours' states, so its weight in the filled states and at the Fermi level can be too high.", "The f shell of La is empty in the free atom, so its count is mixed in from other states, and its weight in the filled states and at the Fermi level depends much on the projection.", "These states are calculated without spin–orbit coupling, which would split W 5d."], "values": {"filled_shells": {"La 5d": {"electrons_per_atom": 1.5, "centre_eV": -3.37, "lower_mark_eV": -5.3, "upper_mark_eV": -0.9}, "La 4f": {"electrons_per_atom": 0.2, "centre_eV": -2.66, "lower_mark_eV": -4.9, "upper_mark_eV": -0.5}, "W 5d": {"electrons_per_atom": 3.9, "centre_eV": -3.63, "lower_mark_eV": -5.8, "upper_mark_eV": -0.7}, "N 2p": {"electrons_per_atom": 4.0, "centre_eV": -3.73, "lower_mark_eV": -5.7, "upper_mark_eV": -2.1}}, "states_at_the_fermi_level_per_eV_per_atom": 0.38, "mean_states_per_eV_per_atom_in_ranges_from_the_fermi_level": {"−1.5 to 0 eV": 0.18, "−0.3 to 0 eV": 0.31, "0 to 0.3 eV": 0.4, "0 to 1.5 eV": 0.47}, "shares_at_the_fermi_level_percent": {"W 5d": 40, "La 5d": 33, "N 2p": 17, "La 4f": 7, "the rest": 3}, "states_at_the_fermi_level_per_eV_per_atom_of_its_element": {"La 5d": 0.37, "La 4f": 0.074, "W 5d": 0.91, "N 2p": 0.13}}, "structure": {"cell": {"a": 3.642, "b": 4.011, "c": 13.048}, "sites": [["La", "4i", 0, 0, 0.3531], ["W", "2a", 0, 0, 0], ["N", "2d", 0.5, 0, 0.5], ["N", "4i", 0, 0, 0.1547]], "relaxed_in": "r²SCAN", "starting_structure": "a calculated one from the Alexandria database"}, "ground_state": {"method": "r²SCAN", "program": "our DFT code", "energy_above_hull_meV_per_atom": 55, "magnetic_order": "none"}, "notes_on_the_results": {"notes": ["Within 1.5 eV of the Fermi level the density of states, per eV and atom and averaged over about 0.1 eV, is highest (0.56) at +1.00 eV. Within 1.5 eV of the Fermi level it is lowest (0.12) at −0.45 eV."]}, "run_times": {"this_property": ["Our DFT code, r²SCAN single point with density of states (6 atoms, 10×10×10 k-mesh, 19×19×19 k-mesh for the density of states): 22 s on 16 vCPUs (AMD EPYC)."]}}